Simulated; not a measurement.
{"property": "XPS core-level shifts at a defect", "host": "α-Al₂O₃", "formula": "Al2O3", "space_group": "R-3c", "defect": "an interstitial Rh", "symbol": "Rh_i(+3)", "charge": 3, "series": ["Core-level shifts of Rh in α-Al₂O₃", "Core-level shifts of the host's atoms around an interstitial guest in α-Al₂O₃"], "method": "Every value is calculated by DFT, and not measured, in the plane-wave PAW program VASP 6.6.1. The cell has 190 sites, on a lattice from r²SCAN in our DFT code, with one mean-value k-point, a cutoff of 410 eV and the PAW files Al_GW, O and Rh_pv. The start is the lowest state of this charge in an earlier search of many sites, shapes and spins, in r²SCAN and HSE06. Its relaxation is in the meta-GGA r²SCAN, as a closed shell. That state's bonds, charges and core levels are used to choose at most three atoms, within 5.5 Å of the defect. On that structure, r²SCAN, the screened hybrid HSE06 and the GGA PBEsol give each one's binding energy as the difference of two total energies (ΔSCF), without and with a whole core hole. Its electron leaves the cell, the valence electrons relax, and the atoms and the other core electrons are held. The hole has no spin, and there is no spin–orbit coupling. Such an energy holds a constant of the PAW file, so only its shift is given, from a reference in the same supercell. Our own code aligns each cell with the perfect one by its far atoms' core levels, and takes out the potential of a charged defect's images, as Kumagai and Oba's point charges (Phys. Rev. B 89, 195205) in the crystal's calculated static permittivity. Bader charges are from critic2, with the smooth valence density summed in the whole density's basins, so they can differ from all-electron ones. The warm-ups start from neutral atoms' density, which in a charged cell draws a harmless warning from VASP's mixer (BRMIX).", "definitions": "A positive shift is to a higher binding energy. It's that between two peaks of one sample, with one Fermi level, in the limit of few defects. A defect that moves the Fermi level also moves all the peaks together, which isn't counted. A charged defect's own potential is counted, with no screening by free carriers or by a nearby defect of the other sign. The initial-state part is from the Kohn–Sham core level in the ground state, and the screening part is the rest, which is negative where the electrons screen the hole better than at the reference. The final state is the one that an SCF with a closed shell reached, and there are no satellites, widths or intensities. Few atoms lie beside a dilute defect, so a shift doesn't show that its peak could be seen. A small v is a vacancy.", "lab_check": "This method missed its lab check, whose mark was a mean miss of 25%. On 36 shifts of a host's atom with one or two known bonds changed, r²SCAN's mean miss was 0.63 eV, or 56% of the measured shifts' mean size (59% in HSE06 and 52% in PBEsol). Of the 34 that were measured at 0.3 eV or more, it gave 33 the right sign and 1 almost no shift, but it gave the smaller shift of Si–H in silicon the wrong sign. All are lines of O, C, Si, Ge or As, so no metal's line was checked, and none was measured at a lone defect in a bulk crystal. They are of the same bond at a surface, at an interface or in a film, where its strain, screening and charge differ. Our shift was too large in 13 of the 14 where our defect was charged (mostly O–H), and too small in 15 of the 22 where it was neutral. On 6 shifts between two forms of a guest, mostly in heavily doped or implanted samples, r²SCAN's mean miss was 2.55 eV (89%), with every sign right. Most of that miss is from two shifts in SiO₂ between forms of opposite charge, which it made about 2.5 times too large.", "known_error": "In our tests in r²SCAN, a cell about twice as large moved 35 shifts at 16 charged defects by a mean 0.02 eV (1.5% of their mean size) and at most 0.08, and 12 shifts at 6 neutral ones by a mean 0.04 eV (6%) and at most 0.15, at a deep defect in silicon. A cutoff of 600 eV with harder PAW files for the light elements moved 20 shifts by a mean 0.01 eV (0.7%). Like atoms' core levels in the perfect cells differ by up to 0.04 eV, and mostly by under 0.01, so a shift of under 0.1 eV means little. Searching 47 defects again, with three times the random moves, found a state that was over 0.1 eV lower at 5 of their 154 stable charges (3%), all in oxides.", "notes": ["The added Rh has taken a site of Al, and the atom between the sites is the Al that it ousted.", "In our tests on a few gas molecules, the frozen core of this PAW file for Al put two Al 2p shifts a mean 0.15 eV (12%) off all-electron ΔSCF's in PySCF."], "lines": [{"line": "Rh 3d", "atom": "Rh2", "which": "the defect's own Rh", "neighbours_in_r²SCAN": "6 O at 1.95 to 2.06 Å and 1 Al at 2.25 Å", "Bader_charge_in_r²SCAN_e": 1.16, "against": "the line of Rh_Al(0) in the same crystal", "shift_eV": {"r²SCAN": 1.81, "HSE06": 1.81, "PBEsol": 1.78}, "agreement_between_methods": "The three methods agree on the sign. They span 0.03 eV, or 2% of their mean size.", "parts_in_r²SCAN_eV": {"initial_state": 1.9, "screening": -0.09}, "alignment_and_images_included_in_r²SCAN_eV": 1.09, "reference_sites_in_r²SCAN": [{"neighbours": "6 O at 2.01 to 2.02 Å", "Bader_charge_e": 1.3}]}, {"line": "Al 2p", "atom": "Al1", "which": "part of the defect itself, on no site of Al's own or sharing one", "neighbours_in_r²SCAN": "6 O at 1.86 to 1.91 Å, 1 Rh at 2.25 Å and 1 Al at 2.30 Å", "Bader_charge_in_r²SCAN_e": 2.48, "against": "the line of Al in the perfect crystal", "shift_eV": {"r²SCAN": 1.54, "HSE06": 1.58, "PBEsol": 1.45}, "agreement_between_methods": "The three methods agree on the sign. They span 0.13 eV, or 9% of their mean size.", "parts_in_r²SCAN_eV": {"initial_state": 1.83, "screening": -0.29}, "alignment_and_images_included_in_r²SCAN_eV": 1.13, "reference_sites_in_r²SCAN": [{"neighbours": "6 O at 1.86 to 1.97 Å", "Bader_charge_e": 2.51}]}, {"line": "O 1s", "atom": "O11", "which": "the O whose bonds the defect changes most, or one of several such, which is on or near a site of its own, 1.9 Å from the nearest part of the defect", "neighbours_in_r²SCAN": "3 Al at 1.86 to 2.08 Å and 1 Rh at 1.95 Å", "Bader_charge_in_r²SCAN_e": -1.41, "against": "the line of O in the perfect crystal", "shift_eV": {"r²SCAN": 1.36, "HSE06": 1.41, "PBEsol": 1.36}, "agreement_between_methods": "The three methods agree on the sign. They span 0.05 eV, or 4% of their mean size.", "parts_in_r²SCAN_eV": {"initial_state": 1.93, "screening": -0.57}, "alignment_and_images_included_in_r²SCAN_eV": 1.1, "reference_sites_in_r²SCAN": [{"neighbours": "4 Al at 1.86 to 1.97 Å", "Bader_charge_e": -1.67}]}], "structure_in_r²SCAN": {"shape": "One Al lies between the sites, with 6 O at 1.86 to 1.91 Å, 1 Rh at 2.25 Å and 1 Al at 2.30 Å. One Rh lies 0.32 Å from a 6-fold site of Al, with 6 O at 1.95 to 2.06 Å and 1 Al at 2.25 Å. Those two atoms are 2.25 Å apart.", "largest_force_eV_per_Å": 0.02, "triplet_above_the_closed_shell_at_this_structure_and_k_point_eV": 2.67, "nearest_and_most_shifted_atoms": {"columns": "atom, x, y and z (Å from the defect's middle), Bader charge (e), and initial-state shift (eV; Al 2p, O 1s and Rh 3d) from its own site in the perfect crystal, or for one of the defect's own atoms from its reference", "rows": ["Al1 0.000 0.000 -1.125 +2.48 +1.83", "Rh2 0.000 0.000 1.125 +1.16 +1.90", "O3 -0.727 1.334 -2.190 -1.69 +2.01", "O4 -0.792 -1.297 -2.190 -1.69 +2.01", "O5 1.519 -0.038 -2.191 -1.69 +2.01", "O6 0.856 1.389 -0.127 -1.53 +2.36", "O7 -1.631 0.047 -0.127 -1.53 +2.36", "O8 0.775 -1.436 -0.128 -1.53 +2.36", "O9 -0.834 1.316 2.290 -1.41 +1.93", "O10 -0.722 -1.380 2.291 -1.41 +1.93", "O11 1.556 0.065 2.291 -1.41 +1.93", "Al12 0.000 0.000 -3.430 +2.49 +1.27", "Al13 0.000 0.000 3.664 +2.51 +1.27", "Al14 2.452 1.398 1.329 +2.51 +1.23", "Al15 -0.015 -2.822 1.329 +2.51 +1.23", "Al16 -2.436 1.425 1.329 +2.51 +1.22"]}, "references": {"Rh_Al(0)": "One Rh lies on a 6-fold site of Al, with 6 O at 2.01 to 2.02 Å."}, "primitive_cell_Å": ["-4.7596 0.0000 0.0000", "2.3798 -4.1219 0.0000", "-2.3798 1.3740 4.3321"], "supercell_matrix": [[-2, -3, -1], [0, 2, -1], [3, 0, -1]], "nearest_image_Å": 12.7}, "run_times": ["r²SCAN relaxation in VASP, with core levels and a triplet's single point, 2 runs (190 to 191 atoms): 994 to 1,165 s each on 16 vCPUs (AMD EPYC, Intel Xeon).", "r²SCAN relaxation of the perfect cell in VASP, with core levels and Bader charges (190 atoms): 284 s on 16 vCPUs (AMD EPYC).", "r²SCAN single point in VASP, and its Bader charges in critic2, 3 runs (190 to 191 atoms): 226 to 273 s each on 16 vCPUs (AMD EPYC).", "r²SCAN single points without a core hole and with each, in VASP, from a semilocal warm-up, 4 runs (190 to 191 atoms): 305 to 1,111 s each on 16 vCPUs (AMD EPYC).", "HSE06 single point without a core hole, in VASP, from a semilocal warm-up, 3 runs (190 to 191 atoms): 979 to 1,151 s each on 16 vCPUs (AMD EPYC, Intel Xeon).", "HSE06 single point with a core hole, in VASP, from a semilocal warm-up, 6 runs (190 to 191 atoms): 987 to 1,897 s each on 16 vCPUs (AMD EPYC, Intel Xeon).", "PBEsol single points without a core hole and with each, in VASP, from a semilocal warm-up, 4 runs (190 to 191 atoms): 177 to 621 s each on 16 vCPUs (AMD EPYC, Intel Xeon).", "PBEsol single point without a core hole, in VASP, from a semilocal warm-up (190 atoms): 63 s on 16 vCPUs (Intel Xeon)."]}